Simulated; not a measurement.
{"formula": "K2LiCrBr6", "space_group": "P-3m1", "property": "relaxed structure and formation energy", "method": {"name": "r²SCAN+U+rVV10 (U = 1 eV on Cr)", "program": "dft", "known_error": "On oxides and halides with a U in our tests, it missed measured formation enthalpies by 0.03 eV per atom and volumes by 2% on average. Its competing phases and elements may have used any of our builds. Put on one zero, their energies agreed within 0.13 meV per atom in nine of ten, but about one magnetic run in fifty ended in another state."}, "notes": ["A learned potential took the relaxation's first steps, and DFT finished it. No distortion of lower symmetry was looked for, except any that an order of spins or orbitals brings, so the crystal may be unstable against one.", "The hull is built from a list of measured and predicted phases of these elements, in the same method. Most of those were relaxed by a learned potential and then loosely by DFT, which in a few left the potential's cell as it was.", "The energies of the metals with a U, and of O₂, F₂ and Cl₂, each have a shift that is fitted to measured formation enthalpies.", "The formation energy is relative to bcc K, bcc Li, Cr's fitted energy and solid Br₂.", "Our list of phases has no other structure of this formula, so none was compared.", "Its gap is called direct or indirect in the zone of the magnetic cell, which is twice as large as the crystal's primitive cell and folds its bands.", "In our tests on five chlorides and bromides, the gap in r²SCAN with a U was up to 1.5 eV too narrow.", "r²SCAN+U+rVV10 can choose the wrong magnetic order, or give one to a crystal that really has none."], "values": {"formation_energy_eV_per_atom": -1.54, "energy_above_hull_meV_per_atom": 1, "band_gap_eV": 2.11, "gap_is_direct": false, "least_direct_gap_eV": 2.21, "density_g_per_cm3": 3.6, "volume_Å3_per_atom": 28.41, "magnetic_order": "antiferromagnetic", "kind_of_order_is_decided_in_this_method": true, "net_moment_μB_per_formula_unit": 0.0, "dimensions_of_bonding": 3, "is_polar": false, "nearest_neighbours_Å": {"Cr–Br": 2.52, "Li–Br": 2.65, "K–Br": 3.49}, "neighbours": {"K": "12 Br (3 at 3.49, 6 at 3.61 and 3 at 4.12 Å) [KBr₁₂ anticuboctahedron]", "Li": "6 Br at 2.65 Å [LiBr₆ octahedron, angles 84 to 96°]", "Cr": "6 Br at 2.52 Å [CrBr₆ octahedron]", "Br": "1 Cr at 2.52 Å, 1 Li at 2.65 Å and 4 K (1 at 3.49, 2 at 3.61 and 1 at 4.12 Å)"}, "shortest_distances_of_other_pairs_Å": {"Li–Cr": 3.15}, "lowest_mixture_of_other_formulas": [{"formula": "K3Cr2Br9", "space_group": "P6_3/mmc", "share_of_atoms": 0.7, "formation_energy_eV_per_atom": -1.422, "structure_is_by_analogy": true}, {"formula": "LiBr", "space_group": "Fm-3m", "share_of_atoms": 0.2, "formation_energy_eV_per_atom": -1.736, "structure_is_from": "the Materials Project"}, {"formula": "KBr", "space_group": "Fm-3m", "share_of_atoms": 0.1, "formation_energy_eV_per_atom": -1.979, "structure_is_from": "the Materials Project"}], "energy_above_that_mixture_meV_per_atom": 1}, "structure": {"cell": {"a": 7.212, "c": 6.307}, "sites": [["K", "2d", "1/3", "2/3", 0.2926], ["Li", "1a", 0, 0, 0], ["Cr", "1b", 0, 0, 0.5], ["Br", "6i", 0.1638, 0.8362, 0.7328]], "relaxed_in": "r²SCAN+U+rVV10 (U = 1 eV on Cr)", "before_relaxation": {"source": "a calculated one, made by putting other elements into a structure from the Materials Project or the Crystallography Open Database and relaxing it with the learned potential PET-OMat", "space_group": "P-3m1", "cell": {"a": 7.428, "c": 6.539}, "sites": [["K", "2d", "1/3", "2/3", 0.3188], ["Li", "1a", 0, 0, 0], ["Cr", "1b", 0, 0, 0.5], ["Br", "6i", 0.1591, 0.8409, 0.7277]]}}, "notes_on_the_results": {"notes": ["Through its 6 Br, Li shares faces with 2 Cr. Through its 6 Br, Cr shares faces with 2 Li. That count leaves out K.", "Occupations of the d shells' natural orbitals, out of 1 for each spin, with U = 1 eV on Cr: Cr, majority 0.99 × 3, 0.42 × 2 and minority 0.26 × 2, 0.08, 0.07 × 2."]}, "run_times": {"relaxation_and_ground_state": ["r²SCAN+U+rVV10 single point, 4 runs (spin-polarised): from 11 s (10 atoms, 36 k-points, light settings) to 20 s (10 atoms, 36 k-points) on 4 vCPUs (Intel Xeon), summing to 61 s.", "r²SCAN+U+rVV10 single point, 5 runs (spin-polarised): from 5 s (20 atoms, 24 k-points, light settings) to 27 s (20 atoms, 108 k-points) on 16 vCPUs, summing to 61 s.", "r²SCAN+U+rVV10 relaxation (10 atoms, 36 k-points, spin-polarised, 6 steps): 17 s on 16 vCPUs (Intel Xeon).", "r²SCAN+U+rVV10 single point (10 atoms, 36 k-points, light settings): 11 s on 4 vCPUs (Intel Xeon).", "r²SCAN+U+rVV10 single point with band energies, 2 runs (20 atoms, 108 k-points, spin-polarised): 34 s (bands at 27 k-points) and 56 s (bands at 46 k-points) on 16 vCPUs (Intel Xeon).", "Together these used 50 vCPU-minutes."]}}